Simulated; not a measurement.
{"series": "The resistivity of foreign atoms between the sites of OsAl", "what_changes": "the foreign element", "about": "These values are gathered from the members' own records, and the series may have further members that aren't given here. A pair of members is compared in the methods that have both. The methods disagree on it if two put it in opposite orders, each by more than any stated margin, and it's otherwise too close to tell if one is within that margin. Signs are counted likewise. A percentage is null where the mean size is within the margin. Agreement between methods doesn't show that they're right.", "quantities": [{"quantity": "the added resistivity in the dilute limit, in µΩ·cm per at.%, as a mean over directions", "methods_and_checks": ["The cold residual resistivity of a lone relaxed defect, by plane-wave PAW DFT, with no spin–orbit coupling. This method passed its lab check on elemental metals. The main method differed from the measured residual resistivities of 67 solutes and vacancies, in 12 elemental metals, by 30% on average, where our limit for passing is 35%. The 6 vacancies were off by a factor of 1.6 on average (5 too high), and the 12 solutes in cobalt by a factor of 1.6 on average (11 too low). The worst was a magnetic solute, too low by a factor of 4.9 in r²SCAN, but within a quarter in three other functionals. The main method differed from 6 less certain values, among them Ru's only two, by a factor of 2.3 on average. We found no measurement for Rh, Ir or a compound."], "members": [{"member": "C", "note": "Spin–orbit coupling, which these values lack, raises the small cell's by 23%.", "r²SCAN": 3.72, "PBEsol": 3.5, "RPBE": 3.65, "LAK": 4.02}, {"member": "N", "note": "Spin–orbit coupling, which these values lack, raises the small cell's by 20%.", "r²SCAN": 3.65, "PBEsol": 3.53, "RPBE": 3.61, "LAK": 3.85}, {"member": "Cl", "note": "Its r²SCAN energy of formation is about 0.3 eV lower than in the small cell, and so may not have converged. Spin–orbit coupling, which these values lack, raises the small cell's by 23%.", "r²SCAN": 5.25, "PBEsol": 5.01, "RPBE": 5.24, "LAK": 5.62}], "agreement": {"margin": 0.1, "all methods": {"on_each_member's_sign": {"agree": 3, "disagree": 0}, "on_each_pair's_order": {"agree": 2, "disagree": 0, "too_close_to_tell": 1}}, "PBEsol against r²SCAN": {"on_each_member's_sign": {"agree": 3, "disagree": 0}, "on_each_pair's_order": {"agree": 2, "disagree": 0, "too_close_to_tell": 1}, "mean_difference": -0.193, "mean_absolute_difference_as_percent_of_the_mean_size": 4.6, "mean_absolute_difference_in_changes_between_members_as_percent_of_their_mean_size": 7.5}, "RPBE against r²SCAN": {"on_each_member's_sign": {"agree": 3, "disagree": 0}, "on_each_pair's_order": {"agree": 2, "disagree": 0, "too_close_to_tell": 1}, "mean_difference": -0.04, "mean_absolute_difference_as_percent_of_the_mean_size": 1.0, "mean_absolute_difference_in_changes_between_members_as_percent_of_their_mean_size": 3.8}, "LAK against r²SCAN": {"on_each_member's_sign": {"agree": 3, "disagree": 0}, "on_each_pair's_order": {"agree": 2, "disagree": 0, "too_close_to_tell": 1}, "mean_difference": 0.29, "mean_absolute_difference_as_percent_of_the_mean_size": 6.9, "mean_absolute_difference_in_changes_between_members_as_percent_of_their_mean_size": 10.6}}}]}